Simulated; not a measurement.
{"formula": "Rb2Pt3NpS6", "space_group": "Fmmm", "property": "relaxed structure and formation energy", "method": {"name": "r²SCAN+rVV10", "program": "dft", "known_error": "On compounds of Pa to Cm in our tests, with or without rVV10, it missed over 50 measured formation enthalpies by 0.07 to 0.08 eV per atom and 147 volumes by 2.2% on average."}, "notes": ["A learned potential took the relaxation's first steps, and DFT finished it. No distortion of lower symmetry was looked for, except any that an order of spins or orbitals brings, so the crystal may be unstable against one.", "The values with spin–orbit coupling rest on a further run, with no atom moved and the spins started along c. All the others leave it out. With Pa to Cm we haven't tested the coupling's effect on the formation energy against measurement, and it can differ much between functionals and between programs.", "The hull is built from a list of measured and predicted phases of these elements, in the same method. Most of those were relaxed by a learned potential and then loosely by DFT, which in a few left the potential's cell as it was.", "In our tests the cohesive energies of 22 transition metals missed by 0.4 eV per atom on average, and a compound carries its elements' errors in proportion.", "In our tests the cohesive energies of Th to Cm missed by up to 1 eV per atom.", "A label such as Rb1 counts that element's sites, in the structure's order.", "The formation energy is relative to bcc Rb, fcc Pt, α-Np and orthorhombic S₈.", "Our list of phases has no other structure of this formula, so none was compared.", "A partly filled 5f shell has several states in r²SCAN, and a calculation can end in one that is up to 0.1 eV per atom above the lowest, with another gap and another ranking of the magnetic orders.", "The moments on neptunium are the spins alone, without the orbital moment, which opposes the spin and is usually as large or larger. The real moments on neptunium, and their order, may be quite different, or they may vanish.", "Neptunium has no stable isotope, so this crystal is radioactive.", "With spin–orbit coupling a gap in r²SCAN+rVV10 is usually too narrow, so it needn't be nearer the real one than the gap without.", "r²SCAN+rVV10 can choose the wrong magnetic order, or give one to a crystal that really has none."], "structure": {"cell": {"a": 9.74, "b": 14.305, "c": 16.805}, "sites": [["Rb", "8f", 0.25, 0.25, 0.25], ["Rb", "8h", 0, 0.1923, 0], ["Pt", "8g", 0.3271, 0, 0], ["Pt", "16n", 0.1634, 0, 0.1612], ["Np", "8i", 0, 0, 0.336], ["S", "16m", 0, 0.1104, 0.2021], ["S", "32p", 0.1952, 0.1135, 0.3998]], "relaxed_in": "r²SCAN+rVV10", "before_relaxation": {"source": "a guess, made by putting other elements into another crystal's structure, and relaxing or resizing it with learned potentials", "space_group": "Fmmm", "cell": {"a": 9.861, "b": 14.669, "c": 17.098}, "sites": [["Rb", "8f", 0.25, 0.25, 0.25], ["Rb", "8h", 0, 0.1815, 0], ["Pt", "8g", 0.3264, 0, 0], ["Pt", "16n", 0.163, 0, 0.1599], ["Np", "8i", 0, 0, 0.3325], ["S", "16m", 0, 0.108, 0.1998], ["S", "32p", 0.1938, 0.1087, 0.3997]]}}, "values": {"formation_energy_eV_per_atom": -1.146, "energy_above_hull_meV_per_atom": 0, "cohesive_energy_eV_per_atom": 4.76, "band_gap_eV": 1.09, "gap_is_direct": false, "least_direct_gap_eV": 1.12, "density_g_per_cm3": 6.73, "volume_Å3_per_atom": 24.39, "magnetic_order": "antiferromagnetic", "kind_of_order_is_decided_in_this_method": true, "net_moment_μB_per_formula_unit": 0.0, "formation_energy_with_spin_orbit_eV_per_atom": -1.129, "band_gap_with_spin_orbit_eV": 0.96, "dimensions_of_bonding": 3, "is_polar": false, "nearest_neighbours_Å": {"Pt–S": 2.35, "Np–S": 2.72, "Rb–S": 3.23}, "neighbours": {"Rb1": "8 S (4 at 3.23 and 4 at 3.25 Å)", "Rb2": "10 S (6 at 3.59 and 4 at 3.76 Å)", "Pt1 and Pt2": "4 S at 2.35 to 2.36 Å, 2 Pt at 3.14 to 3.18 Å and 2 Np at 3.23 to 3.34 Å [PtS₄ square, angles 85 to 93°]", "Np": "6 S (4 at 2.72 and 2 at 2.75 Å) and 6 Pt (2 at 3.23, 2 at 3.28 and 2 at 3.34 Å) [NpS₆ trigonal prism]", "S1 and S2": "2 Pt at 2.35 to 2.36 Å (84 to 85° apart), 1 Np at 2.72 to 2.75 Å and 3 Rb at 3.23 to 3.76 Å"}, "shortest_distances_of_other_pairs_Å": {"Rb–Pt": 3.97}, "lowest_mixture_of_other_formulas": [{"formula": "PtS", "space_group": "P4_2/mmc", "share_of_atoms": 0.5, "formation_energy_eV_per_atom": -0.518, "structure_is_from": "the Materials Project"}, {"formula": "Rb2NpS3", "space_group": "C2/m", "share_of_atoms": 0.5, "formation_energy_eV_per_atom": -1.73, "structure_is_from": "Alexandria"}], "energy_above_that_mixture_meV_per_atom": -22}, "notes_on_the_results": {"notes": ["Through its 4 S, each Pt shares edges with 2 Pt and 2 Np. Through its 6 S, Np shares edges with 6 Pt. That count leaves out Rb.", "The band gap is indirect, from a point near k = (0.71, 0, 0) to a point near k = (0.4, 0.08, 0.93). The least direct gap lies at a point near k = (0.36, 0.19, 1). r²SCAN puts the filled 5f levels of neptunium too high and the empty ones too low, so the real gap may be much wider than r²SCAN's. Here k is in the reciprocal axes of the conventional cell."]}, "run_times": {"relaxation_and_ground_state": ["The learned potential PET-OMat, first guess at the structure, which DFT may not use (24 atoms): 8 s on 4 vCPUs (Intel Xeon).", "r²SCAN+rVV10 single point, 2 runs (24 atoms): 1.9 min (3×3×3 k-mesh, light settings) and 3.2 min (16 k-points, spin-polarised) on 4 vCPUs (Intel Xeon).", "r²SCAN+rVV10 single point, 16 runs (spin-polarised): from 22 s (24 atoms, 32 k-points, light settings) to 7.6 min (24 atoms, 72 k-points) on 16 vCPUs, summing to 33 min.", "r²SCAN+rVV10 relaxation (24 atoms, 32 k-points, spin-polarised, 11 steps): 7.7 min on 16 vCPUs (Intel Xeon).", "r²SCAN+rVV10 single point with band energies, 4 runs (24 atoms, spin-polarised): from 1.7 min (16 k-points, bands at 11 k-points) to 3.6 min (72 k-points, bands at 47 k-points) on 16 vCPUs (Intel Xeon), summing to 11 min.", "r²SCAN+rVV10+SOC single point with band energies, 2 runs (24 atoms, 16 k-points): 5.2 min (bands at 11 k-points) and 40 min (with a search for the band edges over many further k-points) on 16 vCPUs (Intel Xeon).", "Together these used 26 vCPU-hours."]}}